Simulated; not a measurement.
{"formula": "Na3Y3MnS8", "space_group": "R-3m", "property": "relaxed structure and formation energy", "method": {"name": "r²SCAN", "program": "dft", "known_error": "On compounds other than oxides and halides in our tests, it missed measured formation enthalpies by 0.06 eV per atom and volumes by 1.6% on average. Its competing phases and elements may have used any of our builds. Put on one zero, their energies agreed within 0.13 meV per atom in nine of ten, but about one magnetic run in fifty ended in another state."}, "notes": ["A learned potential took the relaxation's first steps, and DFT finished it. No distortion of lower symmetry was looked for, except any that an order of spins or orbitals brings, so the crystal may be unstable against one.", "The hull is built from a list of measured and predicted phases of these elements, in the same method. Most of those were relaxed by a learned potential and then loosely by DFT, which in a few left the potential's cell as it was.", "In our tests the cohesive energies of 22 transition metals missed by 0.4 eV per atom on average, and a compound carries its elements' errors in proportion.", "A label such as S1 counts that element's sites, in the structure's order.", "Our list of phases has no other structure of this formula, so none was compared.", "Its gap is called direct or indirect in the zone of the magnetic cell, which is twice as large as the crystal's primitive cell and folds its bands.", "r²SCAN can choose the wrong magnetic order, or give one to a crystal that really has none."], "caution": "Some of these results are doubtful; see the notes after them.", "values": {"formation_energy_eV_per_atom": -1.807, "energy_above_hull_meV_per_atom": 67, "cohesive_energy_eV_per_atom": 4.64, "band_gap_eV": 0.92, "gap_is_direct": false, "least_direct_gap_eV": 1.03, "density_g_per_cm3": 3.1, "volume_Å3_per_atom": 23.07, "magnetic_order": "antiferromagnetic", "kind_of_order_is_decided_in_this_method": true, "net_moment_μB_per_formula_unit": 0.0, "dimensions_of_bonding": 3, "is_polar": false, "nearest_neighbours_Å": {"Mn–S": 2.44, "Y–S": 2.71, "Na–S": 2.87}, "neighbours": {"Na": "6 S at 2.87 Å [NaS₆ octahedron, angles 74 to 106°]", "Y": "6 S (2 at 2.71 and 4 at 2.74 Å) [YS₆ octahedron, angles 77 to 103°]", "Mn": "6 S at 2.44 Å [MnS₆ octahedron]", "S1": "3 Y at 2.71 Å and 3 Na at 2.87 Å", "S2": "1 Mn at 2.44 Å, 2 Y at 2.74 Å and 2 Na at 2.87 Å"}, "shortest_distances_of_other_pairs_Å": {"Na–Na": 3.87, "Y–Y": 3.87, "Y–Mn": 3.87}, "lowest_mixture_of_other_formulas": [{"formula": "NaYS2", "space_group": "R-3m", "share_of_atoms": 0.8, "formation_energy_eV_per_atom": -2.146, "structure_is_from": "the Materials Project"}, {"formula": "MnS2", "space_group": "P-3m1", "share_of_atoms": 0.2, "formation_energy_eV_per_atom": -0.782, "structure_is_by_analogy": true}], "energy_above_that_mixture_meV_per_atom": 67}, "structure": {"cell": {"a": 7.748, "c": 19.97}, "sites": [["Na", "9d", 0.5, 0, 0.5], ["Y", "9e", 0.5, 0, 0], ["Mn", "3a", 0, 0, 0], ["S", "6c", 0, 0, 0.2567], ["S", "18h", 0.1491, 0.8509, 0.0699]], "relaxed_in": "r²SCAN", "before_relaxation": {"source": "a calculated one from the Alexandria database", "space_group": "R-3m", "cell": {"a": 7.758, "c": 20.25}, "sites": [["Na", "9d", 0.5, 0, 0.5], ["Y", "9e", 0.5, 0, 0], ["Mn", "3a", 0, 0, 0], ["S", "6c", 0, 0, 0.2571], ["S", "18h", 0.1486, 0.8514, 0.0692]]}}, "notes_on_the_results": {"notes": ["Through its 6 S, Na shares edges with 4 Na, 4 Y and 2 Mn, and corners with 6 Y. Through its 6 S, Y shares edges with 4 Na, 4 Y and 2 Mn, and corners with 6 Na. Through its 6 S, Mn shares edges with 6 Na and 6 Y.", "The formation energy is relative to bcc Na, hcp Y (ferromagnetic in r²SCAN, unlike the real metal; the moments lower that metal by about 40 meV per Y atom), antiferromagnetic δ-Mn (lower in r²SCAN than its usual form) and orthorhombic S₈.", "Without a U, the gap in r²SCAN of a compound with moments on an open d shell can be several times too narrow."]}, "run_times": {"relaxation_and_ground_state": ["The learned potential PET-OMat, first guess at the structure, which DFT may not use (15 atoms): 11 s on 4 vCPUs (AMD EPYC).", "r²SCAN single point, 3 runs (15 atoms, spin-polarised): from 13 s (3×3×3 k-mesh) to 18 s (4×4×4 k-mesh, light settings) on 4 vCPUs (Intel Xeon), summing to 46 s.", "r²SCAN single point, 6 runs (spin-polarised): from 4 s (15 atoms, 5×5×5 k-mesh) to 55 s (30 atoms, 64 k-points) on 16 vCPUs, summing to 2.4 min.", "r²SCAN relaxation (15 atoms, 4×4×4 k-mesh, spin-polarised, 6 steps): 17 s on 16 vCPUs (Intel Xeon).", "r²SCAN single point with band energies, 3 runs (30 atoms, 64 k-points, spin-polarised): from 22 s (bands at 21 k-points) to 91 s (bands at 91 k-points) on 16 vCPUs, summing to 3.0 min.", "Together these used 93 vCPU-minutes."]}}